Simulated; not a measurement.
{"formula": "CaAg2SiS4", "space_group": "I222", "property": "phonon spectrum", "method": {"name": "harmonic phonons by finite displacements in r²SCAN", "program": "Our DFT code for the forces and phonopy 4.13 for the interpolation, with our own scripts for the force constants and sums", "known_error": "In our tests of r²SCAN, 11 of 136 crystals with a measured structure had an imaginary mode, and in 7 crystals whose lowest mode was at 20i to 73i cm⁻¹, VASP's lay within 9 cm⁻¹ of it."}, "notes": ["The force constants are from frozen waves at 5 distinct wavevectors, on a superlattice that is at least 12 Å across.", "The LO–TO splitting is from Born charges and ε∞ found by perturbation theory in our DFT code with r²SCAN.", "The optical frequencies at Γ are without the shift of the longitudinal modes.", "The zone's boundary is listed only where a wave doubles the cell.", "The dispersion's lines are in the reciprocal axes of the conventional cell, and run from Γ up to the wave that doubles the primitive cell. A point with * is interpolated, which is least sure for the lowest branches, and can make a real mode imaginary. At ζ = 0 the longitudinal modes have their shift for that direction.", "A negative frequency is an imaginary one.", "Wavevectors q are in the reciprocal axes of the conventional cell.", "The remaining notes are on the crystal's structure and ground state.", "r²SCAN puts Cu's and Ag's filled d levels too high, so such a compound's gap is typically 0.6 to 1.1 eV too narrow, and can close."], "caution": "Some of these results are doubtful; see the notes after them.", "values": {"has_imaginary_modes": true, "most_imaginary_frequency_cm-1": -56, "most_imaginary_at": "q = (0, 0, 1)", "highest_frequency_cm-1": 534, "optical_frequencies_at_gamma_cm-1": [52, 58, 60, 61, 75, 90, 99, 133, 183, 193, 194, 195, 229, 235, 263, 284, 291, 391, 501, 504, 508], "highest_longitudinal_frequency_at_gamma_cm-1": 534, "frequencies_at_zone_boundary_cm-1": {"q = (0, 0, 1)": [-56, -50, 30, 43, 48, 63, 76, 97, 105, 134, 152, 155, 184, 206, 210, 218, 253, 278, 278, 279, 394, 520, 526, 531], "q = (1/2, 0, 1/2)": [-43, 35, 36, 51, 56, 64, 72, 96, 103, 103, 150, 156, 187, 202, 205, 232, 261, 263, 273, 280, 394, 510, 517, 519], "q = (1/2, 1/2, 0)": [20, 26, 46, 55, 59, 64, 72, 92, 105, 123, 153, 159, 170, 171, 226, 231, 262, 264, 277, 281, 394, 507, 517, 525], "q = (0, 1/2, 1/2)": [27, 33, 40, 56, 56, 60, 71, 78, 102, 138, 156, 159, 166, 198, 211, 228, 257, 258, 281, 288, 394, 508, 514, 525]}, "dispersion_cm-1": {"(ζ, 0, 0)": {"ζ = 0": [0, 0, 0, 52, 58, 60, 61, 85, 90, 99, 159, 183, 193, 194, 195, 229, 235, 263, 291, 295, 391, 501, 508, 533], "ζ = 1/4*": [-16, 25, 42, 53, 55, 58, 75, 84, 90, 101, 155, 171, 177, 197, 199, 237, 249, 261, 282, 293, 392, 506, 511, 528], "ζ = 1/2*": [-32, 24, 36, 47, 57, 58, 66, 91, 92, 124, 155, 169, 169, 200, 208, 227, 259, 265, 268, 288, 395, 514, 518, 520], "ζ = 3/4*": [-47, -41, 33, 47, 50, 60, 66, 80, 104, 146, 154, 164, 189, 198, 206, 216, 255, 273, 274, 283, 395, 519, 522, 527], "ζ = 1": [-56, -50, 30, 43, 48, 63, 76, 97, 105, 134, 152, 155, 184, 206, 210, 218, 253, 278, 278, 279, 394, 520, 526, 531]}, "(0, ζ, 0)": {"ζ = 0": [0, 0, 0, 55, 58, 60, 61, 75, 90, 99, 133, 183, 193, 194, 223, 229, 237, 284, 284, 291, 391, 504, 508, 532], "ζ = 1/4*": [-7, 25, 30, 52, 56, 59, 74, 83, 95, 106, 137, 170, 180, 195, 205, 237, 252, 280, 284, 290, 392, 507, 512, 529], "ζ = 1/2*": [-15, 25, 29, 41, 45, 61, 71, 98, 125, 132, 145, 145, 175, 177, 199, 237, 263, 273, 282, 288, 394, 514, 518, 526], "ζ = 3/4*": [-44, -41, 30, 42, 48, 61, 73, 98, 115, 145, 147, 152, 180, 185, 206, 226, 259, 277, 280, 282, 395, 518, 524, 528], "ζ = 1": [-56, -50, 30, 43, 48, 63, 76, 97, 105, 134, 152, 155, 184, 206, 210, 218, 253, 278, 278, 279, 394, 520, 526, 531]}, "(0, 0, ζ)": {"ζ = 0": [0, 0, 0, 52, 58, 60, 61, 75, 97, 133, 145, 184, 193, 194, 195, 229, 235, 263, 284, 300, 391, 501, 504, 534], "ζ = 1/4*": [-14, 17, 39, 40, 51, 58, 66, 82, 93, 134, 141, 179, 192, 199, 199, 227, 241, 260, 282, 296, 391, 504, 508, 530], "ζ = 1/2*": [-26, -15, 31, 43, 58, 60, 69, 85, 91, 138, 144, 175, 189, 202, 208, 209, 255, 259, 282, 288, 394, 511, 516, 524], "ζ = 3/4*": [-48, -40, 31, 48, 53, 63, 64, 93, 99, 147, 153, 157, 179, 202, 210, 216, 253, 272, 280, 282, 395, 517, 524, 526], "ζ = 1": [-56, -50, 30, 43, 48, 63, 76, 97, 105, 134, 152, 155, 184, 206, 210, 218, 253, 278, 278, 279, 394, 520, 526, 531]}}, "density_of_states": {"bin_width_cm-1": 40, "percent_of_modes": [8, 19, 9, 8, 11, 9, 12, 5, 0, 4, 0, 0, 8, 4], "percent_imaginary": 3.3}, "mean_frequency_cm-1": null, "zero_point_energy_meV_per_atom": null, "vibrational_entropy_J_per_K_mol_atoms": null, "isochoric_heat_capacity_J_per_K_mol_atoms": null}, "structure": {"cell": {"a": 6.815, "b": 7.096, "c": 7.027}, "sites": [["Ag", "4g", 0, 0.2876, 0], ["Ca", "2b", 0.5, 0, 0], ["Si", "2c", 0, 0, 0.5], ["S", "8k", 0.1801, 0.1734, 0.3242]], "relaxed_in": "r²SCAN", "starting_structure": "a calculated one, made by putting other elements into a structure from the Materials Project or the Crystallography Open Database and relaxing it with the learned potential PET-OMat"}, "ground_state": {"method": "r²SCAN", "program": "our DFT code", "energy_above_hull_meV_per_atom": 32, "magnetic_order": "none"}, "notes_on_the_results": {"notes": ["There are imaginary modes at 2 of the 5 wavevectors that were calculated. The lowest calculated mode is 56i cm⁻¹ at the zone-boundary point q = (0, 0, 1). It has 54% of its kinetic energy on Ca and 37% on S. Ca moves furthest. So the crystal would distort at 0 K, unless zero-point motion prevents it. Heat can make such a structure stable, which harmonic phonons can't show.", "The sums over the modes don't count as values, since they need every mode to be real. With every imaginary mode, which is 3.3% of all, taken as a real one of the same size, the sums over the zone give a mean frequency of 200 cm⁻¹, a zero-point energy of 37.2 meV per atom, and at 298 K an entropy of 36.1 and a heat capacity of 22.4 J/(K·mol of atoms). The lowest gap in the spectrum runs from 300 to 391 cm⁻¹."]}, "run_times": {"this_property": ["Our DFT code, r²SCAN single point (8 atoms, 360 k-points): 22 s on 4 vCPUs (AMD EPYC).", "Our DFT code, r²SCAN single point, 57 runs: from 9 s (8 atoms, 360 k-points) to 53 s (16 atoms, 180 k-points) on 16 vCPUs, summing to 29 min.", "Our DFT code, r²SCAN DFPT permittivity and Born charges with their ground state (8 atoms, 5×5×5 k-mesh, further k-points of its own for the field's response): 29 s on 16 vCPUs (AMD EPYC).", "phonopy, phonon spectrum and thermal properties from given force constants (8 atoms): 2 s on 4 vCPUs (AMD EPYC).", "phonopy, phonon density of states from given force constants (8 atoms): 2 s on 4 vCPUs (AMD EPYC).", "phonopy, phonon dispersion from given force constants (8 atoms): 1 s on 4 vCPUs (AMD EPYC).", "Together these used 7.8 vCPU-hours."]}}